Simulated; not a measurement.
{"formula": "PtCu2", "space_group": "C2/m", "property": "orbital make-up of the electronic states", "method": {"name": "r²SCAN, with Löwdin's projections of the states", "program": "our DFT code", "known_error": "In our tests on 61 crystals, our DFT code and VASP agreed within 0.05 eV on a centre and 1 point on a share nine times in ten, but another choice of orbitals often changes a share by 10 to 60% of itself, and typically moves a centre by 0.1 eV, or by 0.3 for an early metal's d and 0.7 for a metal's p."}, "notes": ["Our DFT code projects the states on free atoms' orbitals, made orthogonal by Löwdin's method, and our own script averages over energy, so counts and shares are approximate.", "A shell's centre is the mean energy of the middle 80% of its filled states, over all its element's atoms, and its marks are the means around their 10% and 90% points. Its count includes its share of the bonds, so a formally empty shell has one too.", "Energies are from the Fermi level, and states are counted down to −12 eV. A shell may have gaps between its marks, so its centre is a mean and needn't be a level. Weight in a distant band can pull a mark far out, and the centre too.", "Densities of states are of both spins, and are converged to about 5%, except beside narrow peaks and in dips. Those at the Fermi level are averaged over about 0.1 eV, so beside a steep edge they take in its tail.", "The rest of the states lies in shells that aren't named, such as most elements' outer s, or in no orbital, as between the atoms. Most metals' empty p shells aren't projected on, so their neighbours' counts and shares take in part of that weight.", "These states are calculated without spin–orbit coupling, which would split Pt 5d."], "values": {"filled_shells": {"Pt 5d": {"electrons_per_atom": 9.2, "centre_eV": -3.1, "lower_mark_eV": -5.4, "upper_mark_eV": -0.7}, "Cu 3d": {"electrons_per_atom": 9.8, "centre_eV": -2.5, "lower_mark_eV": -4.3, "upper_mark_eV": -1.1}}, "states_at_the_fermi_level_per_eV_per_atom": 0.42, "mean_states_per_eV_per_atom_in_ranges_from_the_fermi_level": {"−1.5 to 0 eV": 1.46, "−0.3 to 0 eV": 0.53, "0 to 0.3 eV": 0.35, "0 to 1.5 eV": 0.26}, "shares_at_the_fermi_level_percent": {"Pt 5d": 39, "Cu 3d": 30, "the rest": 31}, "states_at_the_fermi_level_per_eV_per_atom_of_its_element": {"Pt 5d": 0.5, "Cu 3d": 0.19}}, "structure": {"cell": {"a": 8.114, "b": 3.79, "c": 5.219, "beta": 105.91}, "sites": [["Pt", "4i", 0.3389, 0, 0.1777], ["Cu", "2a", 0, 0, 0], ["Cu", "2c", 0, 0, 0.5], ["Cu", "4i", 0.331, 0, 0.6648]], "relaxed_in": "r²SCAN", "starting_structure": "a calculated one from the Alexandria database"}, "ground_state": {"method": "r²SCAN", "program": "our DFT code", "energy_above_hull_meV_per_atom": 17, "magnetic_order": "none"}, "notes_on_the_results": {"notes": ["Within 1.5 eV of the Fermi level the density of states, per eV and atom and averaged over about 0.1 eV, is highest (2.17) at the lower end of that range. Within 1.5 eV of the Fermi level it is lowest (0.21) at +1.25 eV.", "The remaining notes are on the crystal's structure and ground state.", "Another structure of this formula, one from Alexandria in space group I4_1/amd, lies 8 meV per atom below the crystal."]}, "run_times": {"this_property": ["Our DFT code, r²SCAN single point with density of states (6 atoms, 700 k-points, 4,693-point k-mesh for the density of states): 21 s on 16 vCPUs (AMD EPYC)."]}}